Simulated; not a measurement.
{"formula": "ZnTiO3", "space_group": "R3c", "property": "point defect", "of": {"defect": "interstitial H"}, "method": {"name": "DD-RSH-CAM supercell at one k-point, with the atoms held where r²SCAN left them after a search in PBEsol, and corrected for its size", "program": "VASP 6.6.1, with our DFT code for the band gap and the permittivities, and pydefect 0.10.1 for the correction", "known_error": "This sort of defect wasn't checked systematically, but donors' levels deeper than 0.1 eV were 0.4 eV from measured ones on average, and anion vacancies' 0.2 eV."}, "notes": ["Charges from +1 to −1 were calculated, in a supercell of 80 atoms whose images lie 10.2 Å apart. There, at one mean-value k-point, away from Γ, VASP relaxed ten defect structures with PBEsol, and then, with r²SCAN, the best at each charge that the defect held. A relaxation stops, often at its first step in the second functional, once it is predicted to gain under 4 meV more in the first or 8 meV in the second, and that gain is counted. One that runs out of steps may have up to 50 meV left. The size correction (after Kumagai and Oba) uses a static permittivity of 28 to 37 by axis.", "VASP then ran DD-RSH-CAM on four of the defect's structures and on the perfect cell, with the atoms held. Those are the states that were stable in r²SCAN or might become so, and the hybrid hasn't tested any other charge. The valence-band top is the perfect cell's highest level, moved by r²SCAN's step from its k-point to the true top, and the gap of 5.7 eV is DD-RSH-CAM's by our DFT code. DD-RSH-CAM's share of exact exchange falls from 100% at short range to 18% at long range, which is the inverse of the crystal's electronic permittivity, and is half way between at 0.3 Å. Where a band edge is made of d levels whose shell isn't full, DD-RSH-CAM's gap can be far too wide: by 1 to 3 eV in the monoxides from MnO to NiO (Liu et al., 2020, J. Phys.: Condens. Matter 32, 015502). In our tests it is 0.7 eV too wide in TiO₂, whose shell is empty, and in LiCoO₂, whose cobalt has no moment, it is 6.5 eV where HSE06 gives 4.2.", "Only its likeliest places were calculated, so a lower one may have been missed.", "The remaining notes are on the crystal's structure and ground state.", "A real form can lie above another if it is made at high pressure or temperature. DFT can also misrank two forms, as r²SCAN puts rutile above anatase, and hcp Co above bcc.", "In a wide-gap oxide of Ti, V, Nb, Ta, Mo or W, the gap in r²SCAN is typically 0 to 15% below the measured edge of absorption, by our tests."], "caution": "Some of these results are doubtful; see the notes after them.", "structure": {"cell": {"a": 5.083, "c": 13.752}, "sites": [["Zn", "6a", 0, 0, 0], ["Ti", "6a", 0, 0, 0.2204], ["O", "18b", 0.0429, 0.3434, 0.2829]], "relaxed_in": "r²SCAN", "starting_structure": "a calculated one from the Materials Project"}, "values": {"stable_charges": null, "transition_levels": null}, "ground_state": {"method": "r²SCAN", "program": "our DFT code", "energy_above_hull_meV_per_atom": 35, "magnetic_order": "none"}, "notes_on_the_results": {"notes": ["Its levels in DD-RSH-CAM aren't settled, since not every run finished soundly.", "Counting from the valence-band top, the study from r²SCAN's energies, in HSE06's gap of 4.6 eV, has (+1/0) at 3.84 eV; (0/−1) unsettled at 3.96 eV. That puts (+1/0) 0.73 eV below HSE06's conduction-band bottom. That study's energy at a charge of 0 isn't plain r²SCAN's, whose self-interaction tends to spread a carrier. The trapped electron's energy is taken from its orbital, as calculated in the same structure without that carrier.", "These further numbers aren't settled. By DD-RSH-CAM's own states, at +1, 0 and −1, (+1/0) lies 1.23 eV below the conduction-band bottom, and (0/−1) lies 0.61 eV below the conduction-band bottom.", "The remaining notes are on the crystal's structure and ground state.", "Another structure of this formula, one from the Materials Project in space group R-3, lies 26 meV per atom below the crystal."]}, "run_times": {"this_property": ["Our DFT code, r²SCAN DFPT permittivity and Born charges with their ground state (10 atoms, 108 k-points, further k-points of its own for the field's response): 12 s on 4 vCPUs (Intel Xeon 6975P-C).", "Our DFT code, RPA@r²SCAN dielectric matrix at one q-point with its ground state (10 atoms, 9 k-points, 921 empty bands, 150 eV screening cutoff): 12 s on 16 vCPUs (AMD EPYC).", "Our DFT code, DD-RSH-CAM single point (10 atoms, 4×4×4 k-mesh): 11 s on 16 vCPUs (AMD EPYC).", "Our DFT code, DD-RSH-CAM's screened stand-in single point with band energies (10 atoms, 4×4×4 k-mesh, bands at 2 k-points): 13 s on 16 vCPUs (AMD EPYC).", "Our DFT code, r²SCAN single point (10 atoms, 108 k-points): 6 s on 4 vCPUs (Intel Xeon 6975P-C).", "Our DFT code, HSE06 single point with band energies (10 atoms, 4×4×4 k-mesh, bands at 2 k-points): 19 s on 16 vCPUs (AMD EPYC).", "Our DFT code, r²SCAN single point with band energies (10 atoms, 6×6×6 k-mesh, bands at 4 k-points): 11 s on 4 vCPUs (AMD EPYC).", "Our DFT code, r²SCAN DFPT Γ-point phonons, permittivity and Born charges with their ground state (10 atoms, 108 k-points, further k-points of its own for the field's response): 24 s on 4 vCPUs (AMD EPYC 9R45).", "pydefect, finite-size charge corrections, 20 runs: 1 to 4 s each on 4 vCPUs, summing to 45 s.", "Its runs, timed or not, include those on the perfect crystal, and the semilocal search for the defect's structures."]}}